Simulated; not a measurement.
{"formula": "ScZrMo2C3", "space_group": "Cm", "property": "relaxed structure and formation energy", "method": {"name": "r²SCAN", "program": "dft", "known_error": "On alloys and other crystals with few anions or none in our tests, it missed measured formation enthalpies by 0.05 eV per atom and volumes by 1.5% on average. Its competing phases and elements may have used any of our builds. Put on one zero, their energies agreed within 0.13 meV per atom in nine of ten, but about one magnetic run in fifty ended in another state."}, "notes": ["A learned potential took the relaxation's first steps, and DFT finished it. No distortion of lower symmetry was looked for, except any that an order of spins or orbitals brings, so the crystal may be unstable against one.", "The hull is built from a list of measured and predicted phases of these elements, in the same method. Most of those were relaxed by a learned potential and then loosely by DFT, which in a few left the potential's cell as it was.", "In our tests the cohesive energies of 22 transition metals missed by 0.4 eV per atom on average, and a compound carries its elements' errors in proportion.", "The states at the Fermi level are averaged over about 0.1 eV.", "A label such as Mo1 counts that element's sites, in the structure's order.", "Our list of phases has no other structure of this formula, so none was compared."], "values": {"formation_energy_eV_per_atom": -0.512, "energy_above_hull_meV_per_atom": 67, "cohesive_energy_eV_per_atom": 6.77, "band_gap_eV": 0.0, "states_at_fermi_level_per_eV_per_atom": 0.36, "unenhanced_sommerfeld_coefficient_mJ_per_K2_per_mol_of_atoms": 0.84, "density_g_per_cm3": 6.59, "volume_Å3_per_atom": 13.11, "magnetic_order": "none", "dimensions_of_bonding": 3, "is_polar": true, "nearest_neighbours_Å": {"Mo–C": 2.05, "Zr–C": 2.22, "Sc–C": 2.24}, "neighbours": {"Sc": "5 C (1 at 2.24, 2 at 2.35 and 2 at 2.40 Å), 7 Mo at 3.04 to 3.33 Å, 2 Sc at 3.24 Å and 3 Zr (2 at 3.28 and 1 at 3.44 Å)", "Zr": "5 C (1 at 2.22, 2 at 2.38 and 2 at 2.39 Å), 7 Mo at 3.07 to 3.28 Å, 2 Zr at 3.24 Å and 3 Sc (2 at 3.28 and 1 at 3.44 Å)", "Mo1": "4 C (1 at 2.05, 1 at 2.09 and 2 at 2.10 Å), 4 Mo (2 at 2.83 and 2 at 3.24 Å), 4 Sc (2 at 3.04 and 2 at 3.33 Å) and 3 Zr (1 at 3.07 and 2 at 3.22 Å)", "Mo2": "4 C (1 at 2.05, 2 at 2.10 and 1 at 2.13 Å), 4 Mo (2 at 2.83 and 2 at 3.24 Å), 4 Zr (2 at 3.08 and 2 at 3.28 Å) and 3 Sc (1 at 3.08 and 2 at 3.18 Å)", "C1": "3 Mo (1 at 2.09 and 2 at 2.10 Å), 1 Zr at 2.22 Å and 2 Sc at 2.40 Å", "C2": "2 Mo at 2.05 Å (179° apart), 2 Sc at 2.35 Å and 2 Zr at 2.38 Å", "C3": "3 Mo (2 at 2.10 and 1 at 2.13 Å), 1 Sc at 2.24 Å and 2 Zr at 2.39 Å"}, "lowest_mixture_of_other_formulas": [{"formula": "Sc2Mo2C3", "space_group": "C2/m", "share_of_atoms": 0.5, "formation_energy_eV_per_atom": -0.527, "structure_is_from": "OQMD"}, {"formula": "ZrC", "space_group": "Fm-3m", "share_of_atoms": 0.286, "formation_energy_eV_per_atom": -1.003, "structure_is_from": "the Materials Project"}, {"formula": "Mo2C", "space_group": "Pbcn", "share_of_atoms": 0.214, "formation_energy_eV_per_atom": -0.132, "structure_is_from": "the Materials Project"}], "energy_above_that_mixture_meV_per_atom": 67}, "structure": {"cell": {"a": 11.203, "b": 3.243, "c": 5.451, "beta": 112.07}, "sites": [["Sc", "2a", 0, 0, 0], ["Zr", "2a", 0.2425, 0, 0.6182], ["Mo", "2a", 0.4752, 0, 0.4498], ["Mo", "2a", 0.7621, 0, 0.155], ["C", "2a", 0.3528, 0, 0.0514], ["C", "2a", 0.6201, 0, 0.3054], ["C", "2a", 0.8873, 0, 0.5618]], "relaxed_in": "r²SCAN", "before_relaxation": {"source": "a calculated one from the Open Quantum Materials Database", "space_group": "Cm", "cell": {"a": 11.24, "b": 3.25, "c": 5.467, "beta": 112.21}, "sites": [["Sc", "2a", 0, 0, 0], ["Zr", "2a", 0.2425, 0, 0.6179], ["Mo", "2a", 0.4761, 0, 0.4521], ["Mo", "2a", 0.7618, 0, 0.1527], ["C", "2a", 0.3541, 0, 0.0522], ["C", "2a", 0.6202, 0, 0.3051], ["C", "2a", 0.887, 0, 0.5612]]}}, "notes_on_the_results": {"notes": ["Through its 5 C, Sc shares edges with 2 Sc, 3 Zr and 3 Mo, and corners with 2 Zr and 7 Mo. Through its 5 C, Zr shares edges with 3 Sc, 2 Zr and 3 Mo, and corners with 2 Sc and 7 Mo. Through its 4 C, Mo1 shares edges with 2 Sc, 1 Zr and 2 Mo, and corners with 2 Sc, 5 Zr and 3 Mo (Mo–C–Mo 101 to 179°). Through its 4 C, Mo2 shares edges with 1 Sc, 2 Zr and 2 Mo, and corners with 5 Sc, 2 Zr and 3 Mo (Mo–C–Mo 101 to 179°).", "The formation energy is relative to hcp Sc (ferromagnetic in r²SCAN, unlike the real metal; the moments lower that metal by about 40 meV per Sc atom), ω-Zr (lower in r²SCAN than its usual form), bcc Mo and graphite.", "No lower state came from starting with parallel or opposed spins."]}, "run_times": {"relaxation_and_ground_state": ["The learned potential PET-MAD, first guess at the structure, which DFT may not use (7 atoms): 10 s on 4 vCPUs (Intel Xeon).", "r²SCAN single point, 7 runs (7 atoms): from 8 s (384 k-points, light settings) to 19 s (384 k-points, spin-polarised, light settings) on 4 vCPUs (AMD EPYC), summing to 98 s.", "r²SCAN single point, 5 runs: from 10 s (7 atoms, 1,024 k-points) to 24 s (14 atoms, 192 k-points, spin-polarised, light settings) on 16 vCPUs (AMD EPYC), summing to 79 s.", "r²SCAN relaxation, 2 runs (7 atoms): 12 s (432 k-points, 6 steps) and 14 s (1,024 k-points, 4 steps) on 16 vCPUs (AMD EPYC).", "r²SCAN single point with band energies (7 atoms, 525 k-points, bands at 642 k-points): 14 s on 16 vCPUs (AMD EPYC).", "Together these used 39 vCPU-minutes."]}}